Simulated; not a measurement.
{"formula": "CdSbS2Br", "space_group": "C2/m", "property": "Seebeck coefficient against doping and temperature", "of": {"carriers": "electrons"}, "method": {"name": "Boltzmann equation at a constant relaxation time, on r²SCAN's bands with spin–orbit coupling", "program": "The DFT code and BoltzTraP2 26.3.1", "known_error": "In our only tests with gaps over 1 eV in r²SCAN, on three oxides and TiCoSb, whose gaps reach 2.2 eV, it fell short of all 14 measured coefficients, typically by a third. Our checks add no k-points between the lines that a note describes, so a value can occasionally be off by several times what they show, above all where many bands cross near an edge, as in a supercell."}, "notes": ["Each mass is that of one parabolic band with as many electrons and the same conductivity or Seebeck coefficient.", "While one sign of carrier conducts, the coefficient depends on how the relaxation time changes with energy, and not on its length. The second set of values has scattering in proportion to the density of states, which in doped crystals missed measurements by more, nearly always falling short, and sometimes had the wrong sign.", "The highest power factor is sought among the dopings of 10¹⁷ to 10²¹ per cm³ that give the coefficient the carriers' own sign, and leave the Fermi level within 0.5 eV of the gap.", "Doping only moves the Fermi level in the static crystal's bands, which is crude at 10²¹ per cm³. Phonon drag and polarons are left out, and whether the crystal can be so doped or so heated isn't calculated.", "The remaining notes are on the crystal's structure and ground state.", "The gap in r²SCAN is typically 20 to 30% too narrow, by our tests."], "caution": "Some of these results are doubtful; see the notes after them.", "structure": {"cell": {"a": 13.068, "b": 3.941, "c": 9.822, "beta": 91.62}, "sites": [["Cd", "2a", 0, 0, 0], ["Cd", "2c", 0, 0, 0.5], ["Sb", "4i", 0.2886, 0, 0.1847], ["S", "4i", 0.0839, 0, 0.7609], ["S", "4i", 0.3548, 0, 0.9505], ["Br", "4i", 0.3662, 0, 0.5741]], "relaxed_in": "r²SCAN", "starting_structure": "a measured one from the Crystallography Open Database"}, "values": {"net_doping_per_cm3": [1e+18, 1e+19, 1e+20, 1e+21], "seebeck_coefficient_microvolt_per_K": {"300 K": [-531, -335, -158, -16], "600 K": [-614, -416, -222, -34], "900 K": [-647, -449, -251, -52]}, "seebeck_coefficient_with_scattering_by_density_of_states_microvolt_per_K": {"300 K": [-471, -275, -110, -32], "600 K": [-585, -388, -206, -44], "900 K": [-640, -442, -250, -50]}, "seebeck_coefficient_by_axis_microvolt_per_K": {"best conducting": {"300 K": [-538, -343, -166, -17], "600 K": [-622, -424, -228, -36], "900 K": [-654, -455, -257, -53]}, "second": {"300 K": [-489, -292, -108, 40], "600 K": [-553, -354, -157, 43], "900 K": [-581, -383, -183, -5]}, "third": {"300 K": [-532, -336, -146, 27], "600 K": [-585, -386, -186, 0], "900 K": [-612, -414, -214, -55]}}, "conductivity_over_relaxation_time_1e18_per_ohm_m_s": {"300 K": [0.058, 0.58, 5.5, 40], "600 K": [0.051, 0.51, 4.9, 38], "900 K": [0.047, 0.47, 4.6, 36]}, "conductivity_over_relaxation_time_by_axis_1e18_per_ohm_m_s": {"best conducting": {"300 K": [0.14, 1.4, 14, 120], "600 K": [0.13, 1.3, 13, 110], "900 K": [0.13, 1.3, 13, 110]}, "second": {"300 K": [0.025, 0.24, 1.8, 2.1], "600 K": [0.014, 0.14, 1.2, 2.2], "900 K": [0.0096, 0.095, 0.83, 2.2]}, "third": {"300 K": [0.0068, 0.068, 0.65, 1.4], "600 K": [0.0053, 0.053, 0.49, 1.5], "900 K": [0.0041, 0.041, 0.38, 1.7]}}, "undoped_seebeck_coefficient_microvolt_per_K": {"900 K": -592}, "undoped_seebeck_coefficient_with_scattering_by_density_of_states_microvolt_per_K": {"900 K": -960}, "undoped_seebeck_coefficient_by_axis_microvolt_per_K": {"best conducting": {"900 K": -739}, "second": {"900 K": 530}, "third": {"900 K": -350}}, "undoped_conductivity_over_relaxation_time_1e18_per_ohm_m_s": {"900 K": 0.00019}, "undoped_conductivity_over_relaxation_time_by_axis_1e18_per_ohm_m_s": {"best conducting": {"900 K": 0.00048}, "second": {"900 K": 5.5e-05}, "third": {"900 K": 3.9e-05}}, "undoped_carriers_of_each_sign_per_cm3": {"900 K": 3100000000000000.0}, "fermi_level_above_the_conduction_band_bottom_eV": {"300 K": [-0.09, -0.03, 0.04, 0.27], "600 K": [-0.25, -0.13, 0.0, 0.28], "900 K": [-0.42, -0.24, -0.05, 0.28]}, "conductivity_mass_in_electron_masses": {"300 K": [0.48, 0.49, 0.52, 0.71], "600 K": [0.55, 0.55, 0.57, 0.74], "900 K": [0.6, 0.6, 0.62, 0.78]}, "seebeck_mass_in_electron_masses": {"300 K": [1.3, 1.4, 1.4, 0.52], "600 K": [1.3, 1.3, 1.2, 0.56], "900 K": [1.1, 1.1, 1.1, 0.59]}, "highest_power_factor_over_relaxation_time_1e10_W_per_m_K2_s": {"300 K": 14, "600 K": 26, "900 K": 33}, "doping_at_that_power_factor_per_cm3": {"300 K": 1e+20, "600 K": 2e+20, "900 K": 2e+20}, "seebeck_coefficient_at_that_power_factor_microvolt_per_K": {"300 K": -138, "600 K": -174, "900 K": -182}, "gap_of_these_bands_eV": 1.82}, "ground_state": {"method": "r²SCAN", "program": "dft", "energy_above_hull_meV_per_atom": 0, "magnetic_order": "none"}, "notes_on_the_results": {"notes": ["The bands have a gap of 1.82 eV, against a gap of 1.86 eV without spin–orbit coupling.", "Within 0.3 eV of their bottom, the conduction bands have minima at the zone-boundary point k = (1, 0, 0) (one valley). Here k is in the reciprocal axes of the conventional cell. Valleys with a barrier of under 15 meV between them count as one. Where two bands cross, the interpolation can make the crossing look like a valley.", "The sums count the calculated bands' states within 1.2 eV of the band edges, with BoltzTraP2's limit on the Fermi function's argument (fd._FD_XMAX) set to 60. For the second set, our script finds the mean squared velocity at each energy in bins of 0.005 meV, on up to eight randomly shifted k-meshes.", "BoltzTraP2 interpolated the bands from 1,627 k-points that symmetry leaves distinct, and misses further points near the edges by about 1 meV. The crystal's lattice planes lie up to 9.8 Å apart, so each k-point near a band edge was put on a line of 16 across the zone, at right angles to those planes. As a check, the sums were repeated with lines of half as many, and with a Fourier series that is smoother from one line to the next, each time with other random shifts. That changes the given tables of Seebeck coefficients and conductivities by 1% or less, with a coefficient's size taken as at least 86 μV/K and at most 500.", "The undoped values hang on the gap, and the coefficient above all on the assumption that electrons and holes have the same relaxation time. At 900 K they hold only for a perfect crystal, since a real one's defects can outnumber so few carriers. At 300 and 600 K so few carriers cross the gap that they aren't given.", "The values without an axis are for grains of all orientations side by side. In so low a symmetry the axes are the conductivity's principal ones, which are found anew at each doping and temperature. It can conduct under 5% as well along the second and along the third as it does at best, so the coefficient there is of little use."]}, "run_times": {"this_property": ["r²SCAN+SOC single point with band energies, 3 runs (10 atoms, 40 k-points): from 19 s (bands at 50 k-points) to 58 s (bands at 264 k-points) on 16 vCPUs (AMD EPYC), summing to 1.9 min.", "r²SCAN+SOC single point with band energies, 5 runs (10 atoms, 40 k-points): from 49 s to 2.5 min (both of those: bands at 233 k-points) on 16 vCPUs (Intel Xeon), summing to 9.3 min.", "BoltzTraP2, band interpolation and Boltzmann transport, 3 runs (10 atoms, 10 bands): from 11 s (821 irreducible k-points) to 22 s (1,627 irreducible k-points) on 4 vCPUs (Intel Xeon), summing to 51 s.", "BoltzTraP2, band interpolation and search for valleys (10 atoms, 10 bands, 467 irreducible k-points): 4 s on 4 vCPUs (AMD EPYC).", "Together these used 3.1 vCPU-hours."]}}